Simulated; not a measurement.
{"formula": "Sr2PdSb2", "space_group": "C2/m", "property": "band gap", "method": {"name": "HSE06, without phonons or spin–orbit coupling, but for the values that name the coupling", "program": "dft", "known_error": "In our tests HSE06 closed several narrow gaps, of up to 0.3 eV, and an optical one of 0.75 eV. A zero can also be false where the real crystal has a lower symmetry."}, "structure": {"cell": {"a": 11.715, "b": 4.706, "c": 11.923, "beta": 117.06}, "sites": [["Sr", "4i", 0.0898, 0, 0.3993], ["Sr", "4i", 0.3003, 0, 0.8595], ["Pd", "4i", 0.4329, 0, 0.1868], ["Sb", "4i", 0.0388, 0, 0.9027], ["Sb", "4i", 0.3692, 0, 0.379]], "relaxed_in": "r²SCAN+rVV10", "starting_structure": "a calculated one from the Alexandria database"}, "values": {"band_gap_eV": 0.0, "band_gap_with_spin_orbit_eV": 0.0}, "ground_state": {"method": "r²SCAN+rVV10", "program": "dft", "energy_above_hull_meV_per_atom": 37, "band_gap_eV": 0.0, "band_gap_with_spin_orbit_eV": 0.0, "magnetic_order": "none"}, "notes_on_the_results": {"notes": ["When HSE06 is made self-consistent with spin–orbit coupling, there is still no gap."]}, "run_times": {"this_property": ["HSE06 single point with band energies (10 atoms, 64 k-points, bands at 10 k-points): 36 s on 16 vCPUs (AMD EPYC).", "r²SCAN+SOC single point with band energies (10 atoms, 120 k-points, with a search for the band edges over many further k-points): 57 s on 16 vCPUs (AMD EPYC).", "HSE06+SOC single point with band energies (10 atoms, 64 k-points, bands at 2 k-points): 2.9 min on 32 vCPUs (AMD EPYC).", "r²SCAN single point (10 atoms, 40 k-points): 10 s on 4 vCPUs (AMD EPYC).", "r²SCAN single point (10 atoms, 384 k-points): 14 s on 16 vCPUs (AMD EPYC).", "r²SCAN single point with band energies (10 atoms, 196 k-points, bands at 270 k-points): 27 s on 16 vCPUs (AMD EPYC).", "Together these used 2.1 vCPU-hours."]}}